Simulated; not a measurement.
{"material": "amorphous Ge₃₉Sb₂₁Se₂₄S₁₆", "family": "infrared chalcogenide glasses", "design": {"base": "Ge", "second": "Se", "second_percent": 24, "third": "S", "third_percent": 16, "fourth": "Sb", "fourth_percent": 21}, "nominal_atomic_percent": {"Ge": 39.0, "S": 16.0, "Sb": 21.0, "Se": 24.0}, "method": "One cell of this glass, which learned potentials quenched from the melt and DFT then relaxed. One cell's values scatter about the glass's. The melts were cooled under a load, which was chosen to bring six trial glasses near their measured densities. So fast a quench leaves more disorder than a real glass has, and the composition may really crystallise or unmix. VASP then calculated the cells in r²SCAN+rVV10 at one k-point, without spin. A cell counts as relaxed if no force is over 0.15 eV/Å. A learned potential proposes how the ions follow a strain or a field, and directions in which it slides are pinned. That can leave one cell's modulus a fifth too high. The moduli are Voigt's averages, an upper bound. Neighbours are counted within 0.4 Å of the sum of their covalent radii but not across four-membered rings, and their means are over the atoms. The mean bond length averages each kind of bond's median. The formation energy is from the elements' crystals and molecules, whose runs had their own cutoff and k-meshes, with no correction. The electrons' responses are plain r²SCAN's. The spectrum is of independent electrons on a finer mesh, with the empty bands raised by HSE06's shift. Tauc's line is fitted where α is 100,000 to 400,000 per cm. The index is at 1550 nm, from that spectrum alone. The index leaves out the defects' absorption, below the Tauc gap or under 0.25 eV in r²SCAN. A nearly gapless cell's index can be a fifth from the others'.", "check_against_measurements": {"summary": "Against measurements on chalcogenide films and glasses, this method's mean error, and its root-mean-square error in a change, were: density 3% low and 4% (32 cases, and 1 with no value); Young's modulus 14% low and 20% (32 cases); index 7% high and 11% (18 cases); dielectric constant κ 4% high and 24% (8 cases, and 2 with no value); Tauc gap 22% low and 29% (27 cases). Over amorphous materials of all sorts, they were 1% high and 2% for 50 bond lengths, and 1% high and 13% for 53 coordination numbers. Between like materials the Tauc gap did no better than predicting no change. There were too few cases to judge dielectric constant κ. No formation energy or thermal conductivity was compared.", "properties": {"density": {"bar": "met", "least_change_taken_as_resolved": "10%"}, "Young's modulus": {"bar": "missed, with an error in a change of 20%, against a bar of 13% and 44% for predicting no change", "least_change_taken_as_resolved": "22%"}, "refractive index": {"bar": "missed, with an error in a change of 11%, against a bar of 3.5% and 22% for predicting no change", "least_change_taken_as_resolved": "13%"}, "mean bond length": {"bar": "missed, with an error in a change of 2.7% among films, against a bar of 2% and 22% for predicting no change", "least_change_taken_as_resolved": "4%"}, "mean coordination number": {"bar": "missed, with an error in a change of 13% (15% among films), against a bar of 10% and 69% for predicting no change", "least_change_taken_as_resolved": "17%"}}, "failed": {"Tauc gap, between like materials": "an error in a change of 29%, against a bar of 9% and 24% for predicting no change"}}, "atoms_in_the_cell": {"Ge": 40, "S": 16, "Sb": 22, "Se": 25}, "density_g_per_cm3": 4.751, "youngs_modulus_gpa": 32.488, "mean_coordination": 3.087, "mean_bond_length_angstrom": 2.526, "formation_energy_ev_per_atom": -0.072, "bulk_modulus_gpa": 22.736, "shear_modulus_gpa": 12.873, "failures": [], "structure_from_the_learned_potential": {"cubic_cell_side_angstrom": 14.039, "positions_angstrom": {"Ge": [[11.636, 6.69, 6.718], [0.948, 7.352, 7.695], [1.195, 11.926, 7.314], [10.915, 11.195, 13.193], [1.323, 2.978, 4.087], [4.368, 5.709, 13.857], [11.849, 9.208, 3.326], [1.171, 13.98, 1.856], [1.487, 13.563, 13.388], [4.798, 9.901, 8.656], [9.543, 11.632, 4.582], [3.333, 2.246, 11.382], [11.338, 7.421, 11.346], [7.595, 12.597, 1.756], [12.922, 12.921, 10.281], [12.411, 13.575, 5.424], [4.711, 0.49, 3.697], [3.332, 5.208, 6.098], [8.37, 10.138, 10.706], [0.364, 4.398, 12.289], [9.122, 13.74, 11.517], [7.591, 1.182, 2.026], [3.815, 11.162, 2.333], [4.459, 4.438, 11.732], [12.047, 10.703, 11.053], [2.019, 13.462, 5.556], [3.958, 5.428, 9.499], [6.225, 1.147, 9.583], [7.977, 6.042, 0.289], [7.037, 11.818, 9.231], [10.438, 7.98, 4.956], [11.847, 3.48, 5.25], [7.553, 8.39, 13.53], [11.564, 13.474, 0.02], [5.008, 7.92, 2.796], [5.894, 4.814, 7.995], [4.586, 7.772, 10.004], [2.626, 9.969, 7.566], [6.889, 4.659, 11.187], [3.417, 9.964, 0.119]], "S": [[9.748, 0.703, 13.454], [10.428, 10.125, 9.624], [10.154, 13.591, 5.452], [12.57, 3.611, 9.075], [10.749, 11.123, 2.766], [1.881, 8.699, 9.307], [12.86, 7.917, 8.123], [6.452, 1.765, 3.952], [4.311, 7.209, 6.242], [13.228, 8.85, 11.468], [13.09, 5.347, 5.624], [4.059, 1.508, 9.33], [4.284, 13.548, 5.624], [8.734, 11.673, 12.468], [9.482, 2.209, 2.786], [6.637, 10.349, 7.512]], "Sb": [[12.628, 0.157, 2.671], [8.535, 6.277, 4.158], [1.507, 1.912, 6.548], [1.683, 4.815, 8.184], [9.255, 3.909, 5.709], [4.914, 8.145, 12.714], [1.334, 10.944, 12.7], [6.08, 4.725, 1.662], [11.252, 2.542, 10.743], [13.262, 0.599, 12.299], [2.17, 8.371, 5.472], [10.589, 3.353, 0.904], [7.597, 6.826, 7.592], [10.48, 8.633, 13.82], [10.189, 6.057, 1.786], [10.695, 0.08, 9.232], [12.732, 11.248, 6.756], [12.906, 3.023, 2.82], [12.72, 1.659, 7.058], [9.965, 5.261, 8.197], [1.865, 5.838, 0.727], [13.046, 8.426, 1.053]], "Se": [[4.66, 9.973, 4.188], [8.847, 4.67, 12.501], [6.428, 2.507, 0.371], [4.829, 11.632, 10.273], [2.413, 5.098, 3.881], [1.032, 13.319, 9.241], [1.123, 2.785, 10.576], [1.11, 3.183, 0.108], [1.558, 6.447, 12.192], [7.104, 6.995, 10.227], [5.121, 3.641, 6.114], [6.807, 0.406, 11.721], [7.161, 13.893, 7.902], [5.087, 13.153, 1.726], [13.688, 10.943, 0.638], [2.835, 1.695, 2.576], [6.749, 9.245, 1.605], [12.192, 5.184, 12.594], [2.575, 8.367, 1.689], [13.638, 9.814, 4.805], [3.603, 0.451, 12.918], [7.323, 12.078, 4.132], [1.76, 12.173, 3.36], [7.459, 3.266, 9.232], [9.651, 9.854, 6.183]]}}, "structure_relaxed_by_dft": {"cubic_cell_side_angstrom": 14.13, "positions_angstrom": {"Ge": [[11.746, 6.862, 6.714], [0.98, 7.444, 7.653], [1.169, 12.042, 7.44], [11.167, 11.402, 13.642], [1.25, 2.984, 4.195], [4.313, 5.653, 13.745], [11.935, 9.383, 3.478], [1.237, 14.086, 1.945], [1.632, 13.473, 13.607], [4.863, 10.062, 8.789], [9.591, 11.828, 4.663], [3.469, 2.036, 11.367], [11.225, 7.841, 11.669], [7.487, 12.668, 1.727], [13.155, 12.984, 10.57], [12.482, 13.745, 5.396], [4.685, 0.366, 3.811], [3.385, 5.272, 6.017], [8.283, 10.224, 11.124], [0.515, 3.942, 12.202], [9.347, 13.835, 11.631], [7.443, 1.193, 2.036], [3.507, 11.171, 2.371], [4.518, 4.284, 11.696], [12.21, 10.845, 11.456], [1.947, 13.649, 5.713], [3.99, 5.427, 9.522], [6.408, 1.13, 9.518], [7.933, 6.109, 0.141], [7.241, 11.923, 9.341], [10.457, 8.162, 5.029], [11.973, 3.648, 5.088], [7.384, 8.438, 13.372], [11.782, 13.762, 0.065], [4.964, 7.913, 2.744], [5.917, 4.872, 7.981], [4.249, 7.872, 9.945], [2.683, 10.125, 7.664], [6.957, 4.697, 11.206], [3.677, 10.07, 0.02]], "S": [[9.957, 0.853, 13.505], [10.5, 9.792, 10.284], [10.204, 13.809, 5.501], [12.838, 3.695, 8.845], [10.94, 11.347, 2.937], [1.94, 8.74, 9.415], [12.981, 7.843, 8.315], [6.427, 1.654, 4.043], [4.366, 7.283, 6.262], [13.344, 8.933, 11.694], [13.137, 5.59, 5.465], [4.22, 1.371, 9.307], [4.215, 13.598, 5.778], [8.916, 11.849, 12.716], [9.309, 2.297, 2.78], [6.723, 10.366, 7.67]], "Sb": [[12.745, 0.394, 2.588], [8.577, 6.425, 4.13], [1.588, 2.015, 6.737], [1.774, 4.883, 8.136], [9.352, 3.971, 5.579], [4.77, 8.057, 12.603], [1.381, 10.909, 12.889], [5.993, 4.857, 1.577], [11.038, 2.968, 10.302], [13.651, 0.577, 12.54], [2.383, 8.606, 5.471], [10.498, 3.393, 0.959], [7.622, 6.913, 7.619], [10.414, 8.897, 0.118], [10.126, 6.165, 1.724], [10.98, 0.024, 9.406], [12.761, 11.414, 6.896], [12.956, 3.29, 2.582], [12.845, 1.864, 6.995], [9.999, 5.362, 8.028], [1.85, 5.784, 0.568], [13.042, 8.516, 1.194]], "Se": [[4.632, 10.013, 4.17], [8.776, 4.411, 12.707], [6.19, 2.538, 0.439], [4.987, 11.759, 10.418], [2.343, 5.164, 3.885], [1.176, 13.231, 9.505], [1.272, 2.464, 10.468], [1.447, 3.048, 0.02], [1.209, 6.22, 12.138], [7.16, 7.013, 10.22], [5.193, 3.719, 6.052], [7.058, 0.542, 11.697], [7.292, 13.974, 7.825], [4.991, 13.145, 1.82], [13.79, 11.016, 0.77], [2.858, 1.684, 2.763], [6.728, 9.182, 1.483], [12.279, 4.156, 12.294], [2.648, 8.376, 1.534], [13.699, 9.852, 5.05], [3.743, 0.181, 12.863], [7.354, 12.065, 4.114], [1.573, 12.335, 3.603], [7.484, 3.333, 9.189], [9.782, 10.091, 6.301]]}}, "run_times": ["melt and quench on a learned NEP in LAMMPS, and an anneal on PET-MAD-S 1.6, 6 runs (97 to 103 atoms): 1,068 to 1,661 s each on 4 vCPUs (AMD EPYC).", "r²SCAN+rVV10 relaxation in VASP, 6 runs (97 to 103 atoms): 311 to 1,408 s each on 16 vCPUs (AMD EPYC, Intel Xeon).", "r²SCAN response to a field in VASP, 4 runs (97 to 103 atoms): 3,297 to 5,682 s each on 16 vCPUs (AMD EPYC).", "r²SCAN+rVV10 elastic constants in VASP, 6 runs (97 to 103 atoms): 854 to 2,780 s each on 16 vCPUs (AMD EPYC).", "HSE06 levels in VASP, 4 runs (97 to 103 atoms): 176 to 284 s each on 16 vCPUs (AMD EPYC).", "r²SCAN optical spectrum in VASP, 4 runs (97 to 103 atoms): 530 to 977 s each on 16 vCPUs (AMD EPYC).", "r²SCAN+rVV10 force constants in VASP, 2 runs (103 atoms): 645 to 769 s each on 16 vCPUs (AMD EPYC)."]}